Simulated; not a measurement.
{"property": "formation energy and charge levels of a defect in a 2D semiconductor or insulator", "host": "monolayer h-BN (honeycomb)", "formula": "BN", "defect": "Cr on a site of N", "symbol": "Cr_N", "series": ["Atoms on a site of N, in monolayer h-BN, with what is put in changing", "Monolayers with Cr on the site of an anion, with the host changing"], "method": "Plane-wave PAW DFT in our DFT code, on a free-standing monolayer that repeats only in its plane, with no symmetry and no vibrations. r²SCAN+rVV10 made 81 rough relaxations in a cell of 50 sites at one k-point, from different sites, remade bonds, random moves and net spins, and from the lowest neutral shapes among 120 relaxations in the learned potential PET-MAD and in another. r²SCAN+rVV10 relaxed the lowest few at each charge in the main cell of 162 sites at Γ, and HSE06, which has no dispersion here, relaxed the lowest few of those, and each charge's shape at the next. r²SCAN+rVV10 also tried HSE06's lowest. rev-vdW-DF2 relaxed only r²SCAN+rVV10's lowest, or failing that HSE06's. Each of these three functionals has its own lattice, which is held. Forces were brought under 0.025 eV/Å. The charges from −2 to +2 were tried. The screened hybrid is a single point on HSE06's structure. It is r²SCAN with a share of exact exchange that follows the sheet's calculated screening, from 18% at short range to 100% at long range. Spin–orbit coupling is only in the values that name it, which are single points with any moment along the normal. Each listed charge's lowest state in the main cell was tested by our DFT code's search for lower electronic states. A charged cell is corrected to a lone defect by our own form of the dielectric-slab correction (after Komsa and others, Phys. Rev. X 4, 031044), with r²SCAN+rVV10's static polarisabilities and the far atoms' potentials.", "lab_check_and_known_error": "This kind missed its lab check for levels, sites and ionisation energies, and passed it for the type of doping. The levels were measured by tunnelling in Mo and W dichalcogenides on substrates, while these sheets are free, and are themselves uncertain by 0.1 to 0.35 eV. With spin–orbit shifts added, HSE06's one-electron levels missed 21 measured depths by 0.30 eV on average (14% of the gap, against a mark of 10%), mostly by being shallower, and ordered 87% of clearly different pairs rightly. Its charge transition levels missed 12 by 0.29 eV (15%), the screened hybrid's by 0.27 (14%), and both ordered only 55% rightly. HSE06 had the measured type of doping in 24 of 26 cases, and the site, shape or spin in 10 of 14, some of them measured on thicker crystals, and two hosts' ionisation energies missed by 3% on average. Before doubtful measurements were set aside those were 25 of 29, 10 of 15 and, for three hosts, 6%. No formation energy was checked against a measurement. In r²SCAN+rVV10, and mostly in Mo and W dichalcogenides, a cell about twice as large moved formation energies and levels by 0.02 eV on average (under 1% of the mean energy or gap), though a shallow carrier's can move by 0.2. In that functional VASP repeated 49 formation energies to 0.02 eV on average (0.7% of their mean size), and 99 levels to under 0.01 eV (0.3% of the gap). In 59 cases from across this kind, a search with three times the starts found an HSE06 state that was over 0.1 eV lower (4% of a typical gap) at 10 of 195 charges, by up to 0.85 eV, though at none in a Mo or W dichalcogenide.", "definitions": "A defect counts as named while its guests stay near their sites and no other atom leaves its own by most of a bond. Other defects of the same atoms, such as swaps, weren't searched in full. Charge transition levels are thermodynamic, between the lowest shapes and spins found at each charge, and include the weakly screened energy of charging a sheet in vacuum. Of the band gaps, only the screened hybrid's and G₀W₀'s have that energy too, so a level just beyond another method's edge (a negative depth) can be inside a free sheet's gap. The screened hybrid's depths can be a few tenths of an eV too large, as its gap is mostly wider than G₀W₀'s and lacks spin–orbit coupling. A substrate or a dielectric would narrow the gap, and make donors and acceptors shallower. A carrier spreads over the cell if its mean weight on the outer half of the atoms is over 60% of that on all. A charge that is only such a carrier isn't counted, and a method that doesn't hold a charge has no value for its levels. A defect that is positive at mid-gap acts as a donor, and one that is negative as an acceptor, while a neutral one may still be a deep trap. There two charges are given where a level lies within 0.1 eV, and a neutral defect's spread carrier counts as given up. The screening length is 2π times the in-plane polarisability. One-electron levels are Kohn–Sham eigenvalues above that method's valence band, aligned by the far atoms with no charge correction. They're among the ten bands on either side of the last filled one, less those that spread over the cell. Without spin or spin–orbit coupling each holds two electrons. HSE06's solid reservoirs have r²SCAN+rVV10's cells, which are scaled to its own minimum unless they hold layers, chains or molecules. In a limit that is rich in one of the host's elements, the monolayer sets the other's, and no further compound is considered. A method in which the monolayer is unstable against its elements has no such limits. Heights count from the bent sheet, and nearest atoms are in Å from the defect's middle, with z along the normal. Moments are Hirshfeld's. A small v is a vacancy.", "notes": ["The bottom of this sheet's conduction band is a weakly bound state near the vacuum level, so depths from it are less sure.", "The functionals differ over magnetic metals, and HSE06 suits them least, so formation energies from metallic Cr are less sure, though the levels don't rest on that. In HSE06, r²SCAN+rVV10 and rev-vdW-DF2 that metal has 3.2, 2.4 and 0.7 μB, and a cohesion of 2.8, 3.7 and 4.3 eV an atom.", "Cr_N(+1) has another spin within 0.05 eV in HSE06, so its spin is undecided.", "Cr_N(+1) bends or strains the whole cell, so its energy depends on the cell's size.", "Cr_N(0) is counted, in r²SCAN+rVV10 and the runs that start from it, with a net spin of 3 μB and another shape. There: One Cr lies 1.57 Å along the normal from a site of N, with 3 B at 2.04 Å. The sheet bends by 0.7 Å across the cell.", "Cr_N(-1) bends or strains the whole cell, so its energy depends on the cell's size.", "At the charge -2, HSE06 didn't hold a further electron at the defect."], "host_values": {"lattice_constants_Å": {"HSE06": [2.495], "r²SCAN+rVV10": [2.499], "rev-vdW-DF2": [2.509]}, "bonds_in_HSE06_Å": {"B–N": [1.44]}, "band_gap_eV": {"HSE06": 5.67, "screened hybrid": 7.72, "r²SCAN+rVV10": 5.21, "rev-vdW-DF2": 4.36, "r²SCAN+rVV10 with spin–orbit coupling": 5.21, "G₀W₀ from r²SCAN, on HSE06's structure": 7.34}, "valence_band_from_the_vacuum_eV": {"HSE06": -6.57, "screened hybrid": -7.85, "r²SCAN+rVV10": -6.04, "rev-vdW-DF2": -5.97, "r²SCAN+rVV10 with spin–orbit coupling": -6.04}, "static_screening_length_in_r²SCAN+rVV10_Å": 8.6, "formation_energy_eV_per_formula_unit": {"HSE06": -2.67, "r²SCAN+rVV10": -2.69, "rev-vdW-DF2": -2.55}}, "formation_energy_when_neutral_eV": {"caution": "Some of these results are doubtful; see the notes after them.", "from bcc Cr and N₂ gas": {"HSE06": 9.35, "r²SCAN+rVV10": 9.72, "rev-vdW-DF2": 9.51}, "on the two limits": "They are lower bounds, since a guest's own compounds with the host's elements may form first, which can raise them by several eV.", "B-rich, with Cr from bcc Cr": {"HSE06": 6.68, "r²SCAN+rVV10": 7.03, "rev-vdW-DF2": 6.96}, "N-rich, with Cr from bcc Cr": {"HSE06": 9.35, "r²SCAN+rVV10": 9.72, "rev-vdW-DF2": 9.51}, "notes_on_the_results": {"caution": ["At the charge 0, r²SCAN+rVV10 has another shape or spin than HSE06, and rev-vdW-DF2 starts from that. The defect bends or strains the whole cell, so its energies depend on the cell's size, and a substrate would change them."]}}, "charge_with_the_Fermi_level_at_mid_gap": {"HSE06": "0", "screened hybrid": "0", "r²SCAN+rVV10": "0", "rev-vdW-DF2": "0"}, "charges_stable_within_the_gap": {"HSE06": [1, 0, -1], "screened hybrid": [2, 1, 0, -1]}, "charge_transition_levels": [{"transition": "(+2/+1)", "from_the_vacuum_eV": {"HSE06": -7.29, "screened hybrid": -7.34, "r²SCAN+rVV10": -7.39, "rev-vdW-DF2": -7.72, "r²SCAN+rVV10 with spin–orbit coupling": -7.39}, "above_the_valence_band_eV": {"HSE06": -0.73, "screened hybrid": 0.51, "r²SCAN+rVV10": -1.35, "rev-vdW-DF2": -1.75, "r²SCAN+rVV10 with spin–orbit coupling": -1.35}, "below_the_conduction_band_eV": {"HSE06": 6.39, "screened hybrid": 7.21, "r²SCAN+rVV10": 6.55, "rev-vdW-DF2": 6.11, "r²SCAN+rVV10 with spin–orbit coupling": 6.55}}, {"transition": "(+1/0)", "caution": "Some of these results are doubtful; see the notes after them.", "from_the_vacuum_eV": {"HSE06": -4.85, "screened hybrid": -4.87, "r²SCAN+rVV10": -4.96, "rev-vdW-DF2": -5.33, "r²SCAN+rVV10 with spin–orbit coupling": -4.96}, "above_the_valence_band_eV": {"HSE06": 1.71, "screened hybrid": 2.97, "r²SCAN+rVV10": 1.08, "rev-vdW-DF2": 0.64, "r²SCAN+rVV10 with spin–orbit coupling": 1.08}, "below_the_conduction_band_eV": {"HSE06": 3.95, "screened hybrid": 4.75, "r²SCAN+rVV10": 4.13, "rev-vdW-DF2": 3.72, "r²SCAN+rVV10 with spin–orbit coupling": 4.13}, "notes_on_the_results": {"caution": ["At the charge 0, r²SCAN+rVV10 has another shape or spin than HSE06, and rev-vdW-DF2 starts from that."]}}, {"transition": "(0/-1)", "caution": "Some of these results are doubtful; see the notes after them.", "from_the_vacuum_eV": {"HSE06": -1.85, "screened hybrid": -1.88, "r²SCAN+rVV10": -2.09, "rev-vdW-DF2": -2.49, "r²SCAN+rVV10 with spin–orbit coupling": -2.09}, "above_the_valence_band_eV": {"HSE06": 4.72, "screened hybrid": 5.97, "r²SCAN+rVV10": 3.95, "rev-vdW-DF2": 3.49, "r²SCAN+rVV10 with spin–orbit coupling": 3.95}, "below_the_conduction_band_eV": {"HSE06": 0.95, "screened hybrid": 1.75, "r²SCAN+rVV10": 1.26, "rev-vdW-DF2": 0.88, "r²SCAN+rVV10 with spin–orbit coupling": 1.26}, "notes_on_the_results": {"caution": ["At the charge 0, r²SCAN+rVV10 has another shape or spin than HSE06, and rev-vdW-DF2 starts from that."]}}], "agreement_of_the_methods": "HSE06, r²SCAN+rVV10 and rev-vdW-DF2 agree on the sign of the formation energy from the elements, and span 0.37 eV, or 4% of the largest. HSE06, screened hybrid, r²SCAN+rVV10 and rev-vdW-DF2 agree on its charge at mid-gap. From the vacuum, the 4 functionals' (+2/+1) levels span 0.43 eV, or 8% of HSE06's gap. From the vacuum, the 4 functionals' (+1/0) levels span 0.48 eV, or 8% of HSE06's gap. From the vacuum, the 4 functionals' (0/-1) levels span 0.64 eV, or 11% of HSE06's gap.", "states": [{"charge": 2, "method": "HSE06", "net_spin_μB": 5, "structure": "One Cr lies 1.89 Å along the normal from a site of N, with 3 B at 2.40 Å. The sheet bends by 0.2 Å across the cell.", "largest_moments_μB": ["Cr 4.59", "B 0.06", "B 0.06", "B 0.06"], "Bader_charges_e": ["Cr +0.81"], "one_electron_levels_in_the_gap_eV": {"HSE06": ["1.35: up, empty, 60% on Cr, 27% on B, 13% on N", "2.90 (×2): up, empty, 46% on B, 36% on Cr, 18% on N", "3.19: up, empty, 54% on B, 29% on Cr, 16% on N", "4.77 (×2): up, empty, 71% on B, 21% on N, 8% on Cr", "5.28 (×2): up, empty, 68% on B, 25% on N, 7% on Cr", "2.21 (×2): down, empty, 47% on B, 34% on Cr, 18% on N", "2.23: down, empty, 55% on B, 27% on Cr, 17% on N", "3.64: down, empty, 45% on B, 39% on Cr, 16% on N", "4.38 (×2): down, empty, 50% on Cr, 35% on B, 15% on N", "4.62: down, empty, 86% on Cr, 9% on B, 5% on N", "4.76 (×2): down, empty, 63% on Cr, 21% on B, 16% on N", "5.09: down, empty, 51% on B, 29% on Cr, 20% on N"], "r²SCAN+rVV10 with spin–orbit coupling": ["0.68: empty", "1.06 (×2): empty", "1.70: empty", "2.03: empty", "2.06: empty", "2.61: empty", "3.02 (×2): empty", "3.05: empty", "3.54: empty", "3.92 (×2): empty", "4.04 (×2): empty", "4.28 (×2): empty", "4.56 (×2): empty", "4.65: empty"]}, "charge_correction_eV": 3.74, "nearest_atoms": ["Cr 0.00 0.00 2.07", "B -1.33 0.77 0.23", "B 1.33 0.77 0.22", "B 0.00 -1.53 0.22", "N -1.24 2.16 0.17", "N 1.25 -2.15 0.17", "N 2.48 0.00 0.17", "N 1.24 2.16 0.17", "N -2.49 0.00 0.17", "N -1.25 -2.15 0.16", "B 2.52 -1.45 0.14", "B 0.00 2.91 0.14", "B -2.52 -1.45 0.13"]}, {"charge": 1, "method": "HSE06", "net_spin_μB": 4, "structure": "One Cr lies 1.72 Å along the normal and 0.07 Å sideways from a site of N, with 3 B at 2.10 and 2.25 (×2) Å. The sheet bends by 0.6 Å across the cell.", "largest_moments_μB": ["Cr 3.96", "B -0.12"], "Bader_charges_e": ["Cr +0.70"], "one_electron_levels_in_the_gap_eV": {"HSE06": ["2.54: up, empty, 63% on Cr, 28% on B, 10% on N", "3.88: up, empty, 50% on Cr, 34% on B, 16% on N", "4.22: up, empty, 44% on Cr, 36% on B, 19% on N", "4.33: up, empty, 58% on B, 25% on Cr, 17% on N", "0.52: down, filled, 50% on B, 27% on Cr, 23% on N", "3.11: down, empty, 42% on Cr, 41% on B, 17% on N", "3.36: down, empty, 49% on B, 35% on Cr, 16% on N", "4.51: down, empty, 52% on Cr, 35% on B, 13% on N", "4.77: down, empty, 48% on B, 35% on Cr, 17% on N", "5.23: down, empty, 59% on Cr, 24% on B, 17% on N", "5.26: down, empty, 53% on Cr, 34% on B, 13% on N", "5.47 (×2): down, empty, 48% on Cr, 30% on B, 22% on N"], "r²SCAN+rVV10 with spin–orbit coupling": ["0.45: filled", "1.90: empty", "1.99: empty", "2.37: empty", "3.12: empty", "3.31: empty", "3.73: empty", "3.77: empty", "3.95: empty", "4.10: empty", "4.18: empty", "4.38: empty", "4.79: empty", "4.98: empty", "5.05: empty", "5.13 (×3): empty", "5.17 (×3): empty"]}, "charge_correction_eV": 0.97, "nearest_atoms": ["Cr -0.03 -0.02 2.16", "B -1.27 0.68 0.42", "B -0.05 -1.44 0.42", "B 1.45 0.83 0.93", "N -1.18 2.11 0.39", "N 1.24 -2.08 0.39", "N -2.49 -0.01 0.23", "N -1.25 -2.15 0.23", "N 2.58 0.05 0.55", "N 1.33 2.21 0.55", "B 2.54 -1.38 0.42", "B 0.07 2.89 0.42", "B -2.51 -1.45 0.17"], "next_states_found": [{"higher_by_eV": {"HSE06": 0.03}, "net_spin_μB": 6, "structure": "One Cr lies 2.11 Å along the normal from a site of N, with 3 B at 2.51 Å."}]}, {"charge": 0, "method": "HSE06", "net_spin_μB": 5, "structure": "One Cr lies 2.03 Å along the normal and 0.13 Å sideways from a site of N, with 3 B at 2.17 and 2.49 (×2) Å. Around a taken site of N, B–B has closed from 2.50 to 2.08 Å. The sheet bends by 0.5 Å across the cell.", "largest_moments_μB": ["Cr 4.66", "B 0.12", "B 0.12", "B -0.07"], "Bader_charges_e": ["Cr +0.43"], "one_electron_levels_in_the_gap_eV": {"HSE06": ["0.62: up, filled, 62% on Cr, 25% on B, 13% on N", "0.74: up, filled, 93% on Cr", "0.79: up, filled, 87% on Cr, 7% on N, 6% on B", "0.85: up, filled, 86% on Cr, 9% on N, 5% on B", "0.99: up, filled, 89% on Cr, 7% on B", "2.17: up, filled, 53% on Cr, 32% on B, 14% on N", "4.37: up, empty, 49% on Cr, 40% on B, 11% on N", "4.91: up, empty, 48% on Cr, 35% on B, 17% on N", "5.48: up, empty, 44% on Cr, 32% on B, 24% on N", "1.67: down, filled, 59% on B, 21% on Cr, 20% on N", "4.47: down, empty, 58% on B, 24% on Cr, 18% on N", "5.09: down, empty, 45% on Cr, 37% on B, 18% on N"], "r²SCAN+rVV10 with spin–orbit coupling": ["0.96 (×2): filled", "1.26: filled", "1.32: filled", "1.36: filled", "1.68 (×2): filled", "3.10: empty", "3.30: empty", "4.32 (×2): empty", "4.71: empty", "4.80 (×2): empty", "5.08: empty", "5.19 (×2): empty"]}, "nearest_atoms": ["Cr -0.06 -0.03 2.31", "B -0.08 -1.25 0.14", "B -1.12 0.56 0.14", "B 1.44 0.83 1.00", "N -1.11 2.05 0.16", "N 1.23 -1.99 0.16", "N -1.23 -2.11 0.07", "N -2.45 -0.01 0.07", "N 1.36 2.21 0.55", "N 2.59 0.07 0.56", "B 0.10 2.86 0.30", "B 2.53 -1.34 0.31", "B -2.49 -1.44 0.03"], "next_states_found": [{"higher_by_eV": {"HSE06": 0.14}, "net_spin_μB": 3, "structure": "One Cr lies 1.59 Å along the normal from a site of N, with 3 B at 2.05 Å. The sheet bends by 0.7 Å across the cell."}]}, {"charge": -1, "method": "HSE06", "net_spin_μB": 2, "structure": "One Cr lies 1.65 Å along the normal from a site of N, with 3 B at 2.03 Å. The sheet bends by 0.7 Å across the cell.", "largest_moments_μB": ["Cr 2.46", "B -0.10", "B -0.10", "B -0.10"], "Bader_charges_e": ["Cr +0.27"], "one_electron_levels_in_the_gap_eV": {"HSE06": ["0.25: up, filled, 46% on B, 38% on N, 16% on Cr", "0.50: up, filled, 85% on N, 15% on B", "1.88 (×2): up, filled, 67% on Cr, 24% on B, 9% on N", "2.23 (×2): up, filled, 78% on Cr, 14% on B, 9% on N", "2.59: up, filled, 68% on Cr, 22% on B, 10% on N", "5.17: up, empty, 75% on Cr, 18% on B, 7% on N", "0.00: down, filled, 50% on N, 40% on B, 9% on Cr", "0.19: down, filled, 62% on N, 33% on B, 5% on Cr", "0.50: down, filled, 85% on N, 15% on B", "2.90 (×2): down, filled, 49% on B, 35% on Cr, 16% on N", "3.86: down, filled, 45% on Cr, 42% on B, 13% on N", "5.41: down, empty, 41% on Cr, 36% on B, 23% on N"], "r²SCAN+rVV10 with spin–orbit coupling": ["0.01: filled", "0.21 (×2): filled", "0.49 (×2): filled", "2.05 (×2): filled", "2.55: filled", "2.63: filled", "2.69 (×3): filled", "3.40: filled", "4.51: empty", "4.78: empty"]}, "charge_correction_eV": 0.92, "nearest_atoms": ["Cr 0.00 0.00 2.32", "B 0.00 -1.49 0.95", "B 1.29 0.74 0.95", "B -1.29 0.74 0.95", "N -1.25 2.17 0.53", "N 1.25 -2.17 0.53", "N 2.51 0.00 0.53", "N 1.25 2.17 0.53", "N -2.51 0.00 0.53", "N -1.25 -2.17 0.54", "B 2.49 -1.44 0.45", "B 0.00 2.87 0.45", "B -2.49 -1.44 0.46"], "next_states_found": [{"higher_by_eV": {"HSE06": 0.21}, "net_spin_μB": 4, "structure": "One Cr lies 1.70 Å along the normal from a site of N, with 3 B at 2.08 Å. The sheet bends by 0.7 Å across the cell."}, {"higher_by_eV": {"HSE06": 0.36}, "net_spin_μB": 6, "structure": "One Cr lies 2.14 Å along the normal and 0.22 Å sideways from a site of N, with 3 B at 2.23 and 2.57 (×2) Å. Around a taken site of N, B–B has closed from 2.50 to 1.94 Å. The sheet bends by 0.5 Å across the cell."}]}], "lowest_neutral_shapes_of_the_search": [{"method": "r²SCAN+rVV10, roughly, in the small cell", "above_the_lowest_eV": 0.0, "net_spin_μB": 3, "structure": "One Cr lies 1.56 Å along the normal from a site of N, with 3 B at 2.03 Å. The sheet bends by 0.4 Å across the cell."}, {"method": "r²SCAN+rVV10, roughly, in the small cell", "above_the_lowest_eV": 0.18, "net_spin_μB": 5, "structure": "One Cr lies 1.88 Å along the normal and 0.12 Å sideways from a site of N, with 3 B at 2.13 and 2.34 (×2) Å. The sheet bends by 0.4 Å across the cell."}], "run_times": ["r²SCAN+rVV10 single point in our DFT code (50 atoms): 9 s on 4 vCPUs (AMD EPYC).", "r²SCAN+rVV10 rough relaxations of the search, up to eight in turn, in our DFT code, 18 runs (50 atoms): 69 to 4,751 s each on 4 vCPUs (AMD EPYC, Intel Xeon).", "relaxations with a learned potential, and not DFT (50 atoms): 7 s on one shared H100.", "relaxations with the learned potential PET-MAD, and not DFT (50 atoms): 164 s on 16 vCPUs (AMD EPYC).", "r²SCAN+rVV10 single point in our DFT code, 6 runs (162 atoms): 28 to 192 s each on 16 vCPUs (AMD EPYC, Intel Xeon).", "r²SCAN+rVV10 relaxation in our DFT code, 8 runs (162 atoms): 197 to 1,786 s each on 16 vCPUs (AMD EPYC 9755, Intel Xeon).", "HSE06 single point in our DFT code (162 atoms): 16 s on one H200.", "HSE06 relaxation in our DFT code, 14 runs (162 atoms): 18 to 64 s each on one H100.", "HSE06 search for a lower electronic state in our DFT code, 5 runs (162 atoms): 35 to 59 s each on one H100.", "r²SCAN+rVV10 search for a lower electronic state in our DFT code, 5 runs (162 atoms): 131 to 238 s each on 16 vCPUs (AMD EPYC).", "screened hybrid single point in our DFT code (162 atoms): 33 s on one H200.", "screened hybrid single point with a search for a lower electronic state in our DFT code, 4 runs (162 atoms): 81 to 118 s each on one H100.", "rev-vdW-DF2 single point in our DFT code (162 atoms): 27 s on 16 vCPUs (AMD EPYC).", "rev-vdW-DF2 relaxation with a search for a lower electronic state in our DFT code, 4 runs (162 atoms): 346 to 551 s each on 16 vCPUs (Intel Xeon).", "r²SCAN+rVV10 spin–orbit single point in our DFT code (162 atoms): 14 s on one H200.", "r²SCAN+rVV10 spin–orbit single point with a search for a lower electronic state in our DFT code, 4 runs (162 atoms): 23 to 46 s each on one H100."]}